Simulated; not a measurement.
{"formula": "C12H24CaCl2N6O7", "space_group": "C2", "property": "lattice thermal conductivity", "of": {"temperature_K": 600}, "method": {"name": "the phonons' Boltzmann equation with three-phonon, four-phonon and isotope scattering, and wave-like tunnelling between branches, on forces from r²SCAN+rVV10", "program": "The DFT code, phono3py 4.13 and FourPhonon 1.3, with our own scripts for the force constants", "known_error": "In our tests near 300 K, some in PBEsol, crystals that were too anharmonic for this method or had imaginary modes came out at 0.3 to 4 times the measured value."}, "notes": ["An element's sites are numbered in the order in which the structure lists them.", "Wavevectors q are in the reciprocal axes of the conventional cell.", "The remaining notes are on the crystal's structure and ground state.", "The gap in r²SCAN+rVV10 is typically 20 to 30% too narrow, by our tests."], "caution": "Some of these results are doubtful; see the notes after them.", "structure": {"cell": {"a": 20.561, "b": 5.013, "c": 10.651, "beta": 115.81}, "sites": [["Ca", "2a", 0, 0.0121, 0], ["C", "4c", 0.0766, 0.517, 0.9199], ["C", "4c", 0.1001, 0.3854, 0.8168], ["C", "4c", 0.1806, 0.3201, 0.8939], ["C", "4c", 0.2122, 0.1959, 0.8061], ["C", "4c", 0.2255, 0.9084, 0.6684], ["C", "4c", 0.2278, 0.7715, 0.21], ["O", "2b", 0, 0.9851, 0.5], ["O", "4c", 0.064, 0.763, 0.9063], ["O", "4c", 0.0743, 0.3689, 0.0126], ["O", "4c", 0.0872, 0.9511, 0.2351], ["N", "4c", 0.0858, 0.5665, 0.6979], ["N", "4c", 0.1836, 0.9678, 0.7298], ["N", "4c", 0.2205, 0.5866, 0.2977], ["H", "4c", 0.0324, 0.1024, 0.4816], ["H", "4c", 0.0339, 0.6364, 0.6564], ["H", "4c", 0.0692, 0.2021, 0.7764], ["H", "4c", 0.0779, 0.8033, 0.2846], ["H", "4c", 0.0941, 0.1069, 0.2951], ["H", "4c", 0.0928, 0.4735, 0.6183], ["H", "4c", 0.1208, 0.7352, 0.7238], ["H", "4c", 0.1793, 0.5769, 0.3261], ["H", "4c", 0.1856, 0.1873, 0.9791], ["H", "4c", 0.1898, 0.9322, 0.1671], ["H", "4c", 0.2101, 0.5024, 0.9412], ["H", "4c", 0.2182, 0.7405, 0.6002], ["Cl", "4c", 0.0919, 0.4408, 0.4113]], "relaxed_in": "r²SCAN+rVV10", "starting_structure": "a measured one from the Crystallography Open Database"}, "values": {"conductivity_W_per_m_K": null}, "ground_state": {"method": "r²SCAN+rVV10", "program": "dft", "energy_above_hull_meV_per_atom": 126, "magnetic_order": "none"}, "notes_on_the_results": {"notes": ["The conductivity isn't settled, since at 600 K the calculated widths of its phonons are on average 65.7% of their frequencies, counting none as over 100%, and we trust this perturbation theory only up to 8%. Without four-phonon scattering, whose calculated rates are unsure once they are so high, the mean width would be 13.7%. The fitted force constants give no imaginary phonon.", "Much of the heat would pass by tunnelling between modes, which this method overestimates in a crystal of weakly bound layers, chains or molecules. The solution itself came to 5.58 W/(m K), as a mean over directions. That and the figures below may be far off, and count as no values. In our tests, crystals that were too anharmonic mostly came out at 0.4 to 0.9 times their measured conductivities, but CuI at 4 times. The force constants were fitted to the forces in 142 randomly displaced supercells, with Born charges found by perturbation theory with r²SCAN.", "By direction, the solution came to 5.07 W/(m K) along a, 7.80 along b and 4.55 along c, and its principal values are 3.65, 5.29 and 7.80. The lowest lies 22° from the normal to a and b. The lowest isn't settled, since much of it is tunnelling between modes, which this method overestimates across weakly bound layers or chains. The middle principal value, 5.29, may be too high, since 100% of it is tunnelling between modes, which this method overestimates across weakly bound chains or molecules.", "The heat capacity is 2.73 MJ/(m³ K). In displacements as large as classical thermal motion's, the cubic forces are 18% of the harmonic ones. The strongest bonds set that figure, which says little of a loosely held atom. Over all the modes, most of which carry little heat, the phonons' widths are on average 65.7% of their frequencies, and would be 13.7% without four-phonon scattering. Four-phonon collisions make 80% of the scattering of those that carry the heat.", "Half of the heat is carried by phonons below 55 cm⁻¹, and nine tenths below 430, in a spectrum that reaches 3691 and whose widest gap runs from 1685 to 2656. Half is carried by free paths of over 0.05 nm, in modes that hold 1.5% of the heat capacity. Half is carried by phonons that are faster than 1.2 km/s, and half by those that live longer than 0.06 ps. These medians follow whichever modes still carry the heat, so more scattering can raise them.", "By frequency, in steps of 200 cm⁻¹ from zero, the shares of the heat are 77, 12, 1, 3, 2 and 1%, with 5% above 1200. By branch, counted from the lowest at each wavevector, the first 6 carry 12, 28, 5, 5, 1 and 3%, and the other 150 together 47%.", "These are the 8 modes with the largest shares of the heat on this mesh of 90 wavevectors, each with its number of equivalent wavevectors, its frequency, speed and lifetime, and their joint share: branch 2 at q = (1/3, 0, −1/3), ×2, 26 cm⁻¹, 2.4 km/s, 0.30 ps, 11.2%; branch 2 at q = (0, 0, 1/3), ×2, 23 cm⁻¹, 1.9 km/s, 0.34 ps, 6.8%; branch 2 at q = (1/3, 0, 0), ×2, 13 cm⁻¹, 2.2 km/s, 0.34 ps, 4.8%; branch 1 at q = (2/3, 0, −1/3), ×2, 23 cm⁻¹, 1.4 km/s, 0.22 ps, 2.3%; branch 3 at q = (1/3, 1/5, 0), ×4, 36 cm⁻¹, 1.7 km/s, 0.06 ps, 2.2%; branch 2 at q = (2/3, 0, 0), ×2, 25 cm⁻¹, 1.8 km/s, 0.20 ps, 2.0%; branch 1 at q = (1/3, 0, 0), ×2, 12 cm⁻¹, 1.8 km/s, 0.22 ps, 1.9%; branch 8 at q = (2/3, 1/5, 1/3), ×4, 69 cm⁻¹, 1.2 km/s, 0.11 ps, 1.2%. The modes nearest Γ also stand for the longer waves that the mesh misses, so their shares, and those of the lowest frequencies, depend on the mesh. The four-phonon rates are sampled at random, so the lifetime and share of a mode that is scattered mostly that way can be far off.", "It would be 1% higher without four-phonon scattering, the same with one isotope of each element, and the same by relaxation times, which treat every collision as resisting the flow. Tunnelling between modes gives 100% of it, or 5.6 W/(m K), which is left out of the shares of the heat above. In grains of 100 nm, whose walls scatter every phonon, it is 5.58 W/(m K), or 100% as much. That includes 5.6 W/(m K) of tunnelling, which was calculated again with the walls' scattering added to the modes' widths. Of the heat in those grains, tunnelling aside, half is carried below 55 cm⁻¹ and nine tenths below 430, and the lowest three branches carry 44%. Tunnelling isn't calculated again for the mean values without four-phonon scattering and with one isotope of each element, but is held at 5.6 W/(m K).", "By the fitted force constants, the lowest optical mode at Γ is 23 cm⁻¹, with 45% of its kinetic energy on O (28% on O3 and 12% on O2), 25% on C and 14% on N (10% on N3); and the lowest mode of the waves that double the cell, at q = (1/2, 1/2, 0), is 18 cm⁻¹, with 44% of its kinetic energy on C (17% on C5 and 12% on C3), 30% on N (18% on N2) and 15% on H. Under 40 cm⁻¹ the fit can be off by tens of cm⁻¹, and can hide a weak instability. A mode can be low because its atoms are heavy, so these shares needn't show which atom is held most loosely.", "At 600 K its phonons are strongly damped. Heat then also shifts their frequencies, which is left out, and can change the value by a third or more. The widths and the four-phonon share may be too high, and the conductivity too low, since the crystal has stiff bonds, with phonons up to 3691 cm⁻¹, and where such bonds swing, as in a molecular ion, this method can overstate four-phonon scattering. Hydrogen's zero-point motion is large, and its effect on the force constants is left out. In our test, r²SCAN gave LiH 1.5 times its measured conductivity, and NaH 3 times a pressed pellet's.", "In its harmonic spectrum, by frozen waves, a mode at Γ or on the zone's boundary is too soft, beside the calculation's noise, to be sure of its frequency or that it's real."]}, "run_times": {"this_property": ["Drawing of randomly displaced supercells: 22 s on 4 vCPUs (AMD EPYC).", "r²SCAN+rVV10 single point, 146 runs: from 7 s (156 atoms, 2 k-points) to 84 s (260 atoms, 6 k-points) on 16 vCPUs (Intel Xeon), summing to 54 min.", "r²SCAN DFPT permittivity and Born charges with their ground state (52 atoms, 24 k-points, further k-points of its own for the field's response): 36 s on 16 vCPUs (Intel Xeon).", "phono3py and FourPhonon, phonon Boltzmann transport with three-phonon scattering and randomly sampled four-phonon processes, after a fit of force constants to given forces (52 atoms, 90 three-phonon q-points): 93 min on 16 vCPUs (Intel Xeon).", "Together these used 39 vCPU-hours."]}}